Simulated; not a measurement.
{"formula": "Ti6In2C", "space_group": "Fm-3m", "property": "magnetic moments under pressure", "method": {"name": "r²SCAN, from cells of slightly less and more volume with the shape and atoms relaxed, at 0 K", "program": "dft", "known_error": "In our tests of r²SCAN on three strongly magnetic metals, the net moment's fall with pressure was within 12% of the measured one in two of them, but three times too small in YFe₂, and in 29 crystals whose d ln m/d ln V was 1 or more, another meta-GGA found no magnetic order in half, and typically differed by a factor of two in the rest."}, "notes": ["The remaining notes are on the crystal's structure and ground state.", "r²SCAN can give a metal moments that are too large, or that the real one lacks, and can choose the wrong order."], "structure": {"cell": {"a": 8.427}, "sites": [["Ti", "24e", 0.2524, 0, 0], ["In", "8c", 0.25, 0.25, 0.25], ["C", "4a", 0, 0, 0]], "relaxed_in": "r²SCAN", "starting_structure": "a calculated one from the Alexandria database"}, "values": {"log_moment_slope_with_log_volume": 4.07, "hydrostatic_bulk_modulus_GPa": 112}, "ground_state": {"method": "r²SCAN", "program": "dft", "energy_above_hull_meV_per_atom": 30, "magnetic_order": "ferromagnetic"}, "notes_on_the_results": {"notes": ["With 2% less and more volume (steps of 0.02 in ln V), and the shape and atoms relaxed, in the same magnetic order, the pressure changes by +2.32 and −2.17 GPa, which is a bulk modulus of 112 GPa.", "The integral of the spin density's size, which is 0.65 μB per atom, changes by −8.94% when squeezed and by +7.35% when stretched, so d ln m/d ln V is 4.07. The net moment changes by −0.440 and +0.356 μB per formula unit."]}, "run_times": {"this_property": ["r²SCAN relaxation in a fixed cell, 3 runs (9 atoms, 9×9×9 k-mesh, spin-polarised, 3 steps): 11 to 22 s each on 16 vCPUs, summing to 47 s."]}}